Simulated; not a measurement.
{"formula": "LaB2O4Br", "space_group": "P-1", "property": "effective masses", "method": {"name": "r²SCAN without spin–orbit coupling or phonons, as the bare bands' conductivity masses, averaged over each edge's carriers at 300 K", "program": "The DFT code and BoltzTraP2 26.3.1"}, "notes": ["A carrier's mass is the harmonic mean over directions.", "The distance to the next band is the least at one k-point, among the states within 0.1 eV of the edge.", "A density-of-states mass gives the effective density of states at 300 K, and can lie under the conductivity mass where a band isn't parabolic.", "Values are capped at 50 mₑ. A heavier mass is only rough, and the interpolation's noise can make it far too light.", "Coordinates of k are in the reciprocal axes of the conventional cell.", "The remaining notes are on the crystal's structure and ground state.", "The gap in r²SCAN is typically 20 to 30% too narrow, by our tests."], "caution": "Some of these results are doubtful; see the notes after them.", "values": {"electron_mass_mₑ": "over 50", "electron_masses_by_direction_mₑ": {"at 3° from c": 39, "at 13° from the normal to the bc plane": "over 50", "at 14° from b": "over 50"}, "electron_density_of_states_mass_mₑ": 39, "effective_density_of_conduction_states_at_300_K_per_cm3": 6.2e+21, "conduction_bottom_at": "Γ", "distance_to_the_next_conduction_band_eV": 0.0, "hole_mass_mₑ": 1.7, "hole_masses_by_direction_mₑ": {"at 8° from the normal to the ac plane": 0.63, "at 2° from a": 6.3, "normal to the ab plane": "over 50"}, "hole_density_of_states_mass_mₑ": 5.8, "effective_density_of_valence_states_at_300_K_per_cm3": 3.5e+20, "valence_top_at": "near k = (0.12, 0.06, 0.27)", "distance_to_the_next_valence_band_eV": 0.61}, "structure": {"cell": {"a": 4.245, "b": 6.662, "c": 8.508, "alpha": 81.87, "beta": 89.4, "gamma": 72.08}, "sites": [["La", "2i", 0.2149, 0.0326, 0.2135], ["B", "2i", 0.1647, 0.3511, 0.8597], ["B", "2i", 0.4389, 0.4371, 0.1838], ["O", "2i", 0.1012, 0.4645, 0.1683], ["O", "2i", 0.1608, 0.1552, 0.9217], ["O", "2i", 0.3646, 0.7629, 0.7997], ["O", "2i", 0.4754, 0.3766, 0.8295], ["Br", "2i", 0.1438, 0.2143, 0.5429]], "relaxed_in": "r²SCAN", "starting_structure": "a calculated one from the Open Quantum Materials Database"}, "ground_state": {"method": "r²SCAN", "program": "dft", "energy_above_hull_meV_per_atom": 0, "magnetic_order": "none"}, "notes_on_the_results": {"notes": ["Electrons, whose edge lies at Γ: 38.8 mₑ at 3° from c, 90 at 13° from the normal to the bc plane and 140 at 14° from b, with a harmonic mean of 68. Their density-of-states mass, with all bands and valleys, is 39.3 mₑ. At the edge's own wavevector, the next band lies 0.04 eV higher. Among the states within 0.1 eV of the edge, that vertical distance falls to zero.", "The valence band comes within 0.02 eV of its top at Γ too.", "Holes, whose edge lies at a point near k = (0.12, 0.06, 0.27): 0.63 mₑ at 8° from the normal to the ac plane, 6.26 at 2° from a and 470 normal to the ab plane, with a harmonic mean of 1.71. Their band comes within 0.02 eV of that edge at Γ, where the gap counts as direct. Their density-of-states mass, with all bands and valleys, is 5.80 mₑ. At the edge's own wavevector, the next band lies 0.89 eV lower. Among the states within 0.1 eV of the edge, that vertical distance falls to about 0.61 eV.", "HSE06 puts the conduction bottom at zone-boundary point k = (0, 0, 0.5), so the electrons' masses may differ from these.", "HSE06 puts the valence top at zone-boundary point k = (0, 0, 0.5), so the holes' masses may differ from these.", "With spin–orbit coupling the conduction bottom is at a point near k = (0.22, 0.33, −0.11), so the electrons' masses may differ from these.", "The interpolation failed our checks on a uniform k-mesh of 240 points, so these masses are from one of 672, with any finer points near the band edges."], "on_the_method": {"known_error": "We have no test on bands as narrow as its electrons', whose masses depend strongly on the functional, and whose real carriers often hop as small polarons, while in our tests the holes' masses of nine semiconductors were 13% off HSE06's."}}, "run_times": {"this_property": ["r²SCAN single point with band energies, 10 runs (16 atoms, 48 k-points): from 11 s (bands at 284 k-points) to 29 s (bands at 320 k-points) on 16 vCPUs (Intel Xeon), summing to 2.9 min.", "r²SCAN single point with band energies, 2 runs (16 atoms, 48 k-points, bands at 1 k-point): 8 to 9 s each on 4 vCPUs (Intel Xeon).", "BoltzTraP2, band interpolation and Boltzmann transport (16 atoms, 15 bands, 637 irreducible k-points): 10 s on 4 vCPUs (AMD EPYC).", "BoltzTraP2, band interpolation and Boltzmann transport (16 atoms, 15 bands, 1,851 irreducible k-points): 43 s on 32 vCPUs (Intel Xeon).", "Together these used 70 vCPU-minutes."]}}